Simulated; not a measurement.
{"property": "core-level binding energies and their shifts (XPS)", "surface": "bare TiN(100)", "species": "SiBr4 (silicon tetrabromide), adsorbed whole. 4 of its Br are each bonded to 1 Ti of the surface; its Si is bonded to 1 N of the surface.", "series": ["Core levels after adsorption of the compounds SiX4 on bare TiN(100), changing the ligands", "Core levels after adsorption of the compounds MBr4 on bare TiN(100), changing the central atom M", "Core levels after adsorption of SiBr4 on the metals, nitrides and oxides that meet in selective deposition, changing the surface"], "slab": "The slab was cut from the bulk crystal, with 4 atomic layers. The lowest 2 are held at the bulk's places. Here its cell has 52 Ti, 52 N, Si and 4 Br in all, on 1.16 nm², which makes 0.86 of the added species per nm².", "definition": "A binding energy is the energy that takes one electron out of that atom's core shell, with the other electrons relaxed and the nuclei held, as in the main line of an X-ray photoelectron spectrum (XPS). It counts from the Fermi level. For a shift from a gas, the clean face's work function is added. A shift is this line less the other, so that a positive one is a higher binding energy. Its initial-state part is the change in the depth of the shell's Kohn–Sham level without a hole, and its final-state part is the rest, which is negative where the hole is better screened. Satellites, multiplets and vibrations are left out.", "method": "Plane-wave PAW DFT in VASP 6.6.1, in r²SCAN, RPBE and PBEsol, all on that one structure, with a cutoff of 450 eV, real-space projectors, Gaussian smearing of 0.15 eV, a Γ-centred 3×3 mesh, and the Coulomb kernel cut off across the vacuum. The PAW files are Ti_sv, N_GW, Si_GW and Br_GW. Each energy is the difference of two self-consistent total energies, with and without the hole (ΔSCF). The hole is spherical and has no spin, and the rest of the core is frozen. The runs have no spin. The electron goes to the Fermi level. Our own classical correction, for a charge and its mirror image with the calculated dipole, takes out the repulsion of the hole's periodic images. Charges are Bader's, from critic2, and count the hole's own. They're only a rough guide to a shift, since a hole makes its atom's basin swell, and the border between two atoms of one element moves easily. So a species' gain of Bader electrons overstates what the hole draws from the slab, most of all where its atom is bonded to the surface. A bond here is a distance within about 0.4 Å of the sum of two covalent radii.", "scale": "The calculation gives only differences, so each functional is made to match one measured line of each element, which no shift depends on: Si 2p3/2 at 107.1 eV in SiH4 gas (our estimate from the 107.3 eV that Ozaki et al., 2016 give for Si 2p, which we take for the doublet's centre); Br 3d5/2 at 77.36 eV in HBr gas (as given by Beach, 1985); Ti 2p3/2 at 453.8 eV from the Fermi level in titanium (as given by the X-Ray Data Booklet); N 1s at 405.52 eV in NH3 gas (as given by Jana and Herbert, 2023).", "known_errors": "Our lab check was on faces of metals, clean and with atoms or small molecules. r²SCAN missed 19 measured shifts of the substrate's own top atoms by 0.07 eV on average, or 20% of their mean size (RPBE by 0.06 eV and PBEsol by 0.06 eV), and by 0.1 at most, and had the right sign in 15 of the 15 of 0.2 eV or more. It missed 34 binding energies by 0.20 eV on average, or 0.05% (RPBE by 0.26 eV and PBEsol by 0.27 eV), and by 0.7 at most. In a change of those from one species or surface to another it missed by 0.29 eV, or 23% of the changes' mean size. That met our own marks. It had no case like this one, with such a species on this sort of substrate, so these values' errors may be larger. The scale of Ti is set in a metallic crystal, and carries over to other materials less well. On such scales r²SCAN's binding energies of gases were off from measurements by -0.1 to +0.1 eV for Sn, -1.2 to -0.3 eV for Ti, -1.1 to -0.3 eV for Cr, +0.3 to +0.4 eV for Fe and +0.2 to +0.9 eV for Co (at most 0.3%), and no other element was tested. A distance between such a line and another element's has that error too, and shifts between like compounds should be surer. On the molecules by which we chose the PAW files, r²SCAN's shifts differed on average from those of all-electron PySCF, whose whole core relaxes, by 0.18 eV for Si (7%; 6 molecules; 0.11 eV in the final-state part alone), 0.08 eV for Br (3%; 4 molecules; 0.01 eV in the final-state part alone), 0.09 eV for Ti (3%; 3 molecules; 0.10 eV in the final-state part alone) and 0.04 eV for N (1%; 8 molecules; 0.02 eV in the final-state part alone). In tests on Al, Cu or Ru, a line moved by 0.02 eV on average and 0.07 at most with the holes twice as far apart, at the same coverage (6 holes, in PBEsol); by 0.01 eV on average and 0.02 at most with a finer k-mesh (6 holes, in PBEsol); by 0.04 eV on average and 0.14 at most with a cutoff of 600 eV and exact projectors (6 holes, in r²SCAN). At the top of a tall species the holes' distance moved one by 0.11 eV. No thicker slab of a metal was tested. No shift of a surface species from a free molecule was checked against measurements, and such a one also has the error of the face's vacuum level. The lines are for this coverage, and include the field of the species in the other cells. In three PBEsol tests outside metals, a quarter of the coverage moved a line by 0.14 to 0.37 eV, or 14 to 27% of the species' change to the vacuum level. A line also depends on its structure: bonds 0.02 Å shorter moved one molecule's Hf 4f by 0.22 eV.", "doubts_on_the_structure": ["It counts as whole, but has 4 Br–Si bonds stretched by over 18%, and so has gone part of the way to a reaction."], "substrate": {"about": "Its own lines are of a hole in a supercell of 128 atoms of the bulk crystal, at the slab's calculated lattice. The scales' crystals have lattices of their own, so even a pure metal's line can differ a little from the one that sets its scale.", "binding_energy_eV": {"Ti 2p3/2": {"r²SCAN": 454.73, "RPBE": 454.75, "PBEsol": 454.76}, "N 1s": {"r²SCAN": 397.22, "RPBE": 397.22, "PBEsol": 397.43}}, "clean_face's_work_function_eV": {"r²SCAN": 2.71, "RPBE": 2.63, "PBEsol": 2.91}, "work_function_with_the_species_in_r²SCAN_eV": 4.62}, "lines": [{"line": "Si 2p3/2", "atom": "Si1", "which_is": "Si in SiBr4, bonded to 4 Br, and to N of the surface", "atoms_like_it_with_itself": 1, "bond_lengths_ang": {"Br": [2.67, 2.67, 2.67, 2.67], "surface N": [1.88]}, "height_over_the_clean_face's_outermost_heavy_atom_ang": 2.3, "binding_energy_eV": {"r²SCAN": 100.83, "RPBE": 100.83, "PBEsol": 100.93}, "shifts": [{"from": "free SiBr4's Si bonded to 4 Br", "eV": {"r²SCAN": -6.11, "RPBE": -5.87, "PBEsol": -5.64}, "initial-state_part_in_r²SCAN_eV": -3.76, "final-state_part_in_r²SCAN_eV": -2.35}], "in_r²SCAN": {"bader_charge_without_and_with_the_hole_e": [1.39, 1.08], "species'_gain_of_bader_electrons_with_the_hole": 0.97, "correction_for_the_hole's_images_already_included_eV": -0.01}}, {"line": "Br 3d5/2", "atom": "Br2", "which_is": "Br in SiBr4, bonded to Si, and to Ti of the surface", "atoms_like_it_with_itself": 4, "bond_lengths_ang": {"Si": [2.67], "surface Ti": [2.6]}, "height_over_the_clean_face's_outermost_heavy_atom_ang": 2.6, "binding_energy_eV": {"r²SCAN": 68.68, "RPBE": 68.73, "PBEsol": 68.72}, "shifts": [{"from": "free SiBr4's Br bonded to Si", "eV": {"r²SCAN": -5.16, "RPBE": -5.09, "PBEsol": -4.9}, "initial-state_part_in_r²SCAN_eV": -2.6, "final-state_part_in_r²SCAN_eV": -2.56}], "in_r²SCAN": {"bader_charge_without_and_with_the_hole_e": [-0.6, -0.01], "species'_gain_of_bader_electrons_with_the_hole": 0.6, "correction_for_the_hole's_images_already_included_eV": -0.02}}, {"line": "Ti 2p3/2", "atom": "Ti3", "which_is": "surface Ti bonded to 5 N, and to Br of the species", "atoms_like_it_with_itself": 4, "bond_lengths_ang": {"N": [2.07, 2.12, 2.13, 2.14, 2.24], "species Br": [2.6]}, "height_over_the_clean_face's_outermost_heavy_atom_ang": 0.0, "binding_energy_eV": {"r²SCAN": 454.93, "RPBE": 454.91, "PBEsol": 454.9}, "shifts": [{"from": "the substrate's own line", "eV": {"r²SCAN": 0.2, "RPBE": 0.15, "PBEsol": 0.15}, "initial-state_part_in_r²SCAN_eV": 0.28, "final-state_part_in_r²SCAN_eV": -0.08}], "in_r²SCAN": {"bader_charge_without_and_with_the_hole_e": [1.84, 1.46], "correction_for_the_hole's_images_already_included_eV": 0.0}}, {"line": "N 1s", "atom": "N4", "which_is": "surface N bonded to 5 Ti, and to Si of the species", "atoms_like_it_with_itself": 1, "bond_lengths_ang": {"Ti": [2.24, 2.24, 2.24, 2.24, 2.46], "species Si": [1.88]}, "height_over_the_clean_face's_outermost_heavy_atom_ang": 0.4, "binding_energy_eV": {"r²SCAN": 397.37, "RPBE": 397.34, "PBEsol": 397.57}, "shifts": [{"from": "the substrate's own line", "eV": {"r²SCAN": 0.15, "RPBE": 0.12, "PBEsol": 0.13}, "initial-state_part_in_r²SCAN_eV": 0.17, "final-state_part_in_r²SCAN_eV": -0.02}], "in_r²SCAN": {"bader_charge_without_and_with_the_hole_e": [-1.99, -1.62], "correction_for_the_hole's_images_already_included_eV": 0.0}}], "agreement_of_the_functionals": {"shifts_whose_sign_they_agree_on": 4, "shifts_whose_sign_they_disagree_on": 0, "their_mean_span": "0.21 eV, or 7% of the shifts' mean size"}, "clean_face's_top_atoms'_binding_energies_in_r²SCAN_eV": ["N bonded to 5 Ti, 0.0 Å deep: 396.83", "Ti bonded to 5 N, 0.2 Å deep: 454.80", "N bonded to 6 Ti, 2.2 Å deep: 397.44", "Ti bonded to 6 N, 2.2 Å deep: 454.55"], "structure": {"about": "In Å, with z along the outward normal. The atoms with lines are numbered, and the rest of the species and the slab's nearest atoms follow.", "cell_ang": [[10.77, 0.0, 0.0], [0.0, 10.77, 0.0], [0.0, 0.0, 19.0]], "atoms": ["Si1 0.00 0.00 0.00", "Br2 -2.60 -0.52 0.27", "Ti3 -0.42 2.16 -2.29", "N4 0.00 0.00 -1.88", "Br 2.60 0.52 0.27", "Br 0.52 -2.60 0.27", "Br -0.52 2.60 0.27", "N -0.84 4.18 -2.38", "N -0.41 2.06 -4.41", "N 1.67 2.51 -2.36", "N -2.51 1.67 -2.36", "Ti 0.42 -2.16 -2.29", "Ti -2.16 -0.42 -2.29", "Ti 2.16 0.42 -2.29", "Ti 0.00 0.00 -4.34", "Ti 1.25 4.57 -2.45", "Ti -0.83 4.11 -4.46", "Ti -2.91 3.73 -2.44", "Ti 1.64 2.45 -4.45", "Ti -2.45 1.64 -4.45", "N 2.51 -1.67 -2.36", "N -1.67 -2.51 -2.36", "N 0.84 6.59 -2.38", "N -4.18 -0.84 -2.38", "N 4.18 0.84 -2.38", "N 0.41 -2.06 -4.41", "N -2.06 -0.41 -4.41", "N 2.06 0.41 -4.41"]}, "run_times": ["the ground state of a slab in VASP, in PBEsol and then RPBE and then r²SCAN (109 atoms): 2,545 s on 16 vCPUs (AMD EPYC).", "a core hole of a slab in VASP, in PBEsol and then RPBE and then r²SCAN, 4 runs (109 atoms): 2,451 to 3,983 s each on 16 vCPUs (AMD EPYC, Intel Xeon)."]}